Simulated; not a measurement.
{"formula": "AlPSe3S", "space_group": "P1", "property": "lattice thermal conductivity", "of": {"temperature_K": 600}, "method": {"name": "the phonons' Boltzmann equation with three-phonon, four-phonon and isotope scattering, and wave-like tunnelling between branches, on forces from r²SCAN+rVV10", "program": "The DFT code, phono3py 4.13 and FourPhonon 1.3, with our own scripts for the force constants", "known_error": "In our test of r²SCAN near 300 K on 44 crystals that are bonded in three dimensions, it lay typically 13% above single crystals' measured values and 50% above polycrystals', and one in ten was off by a factor of 2."}, "notes": ["Se and S are ordered here on sites with like surroundings, over which a real sample may mix them at random. The conductivity is the ordered model's. Scattering by disorder is left out, so the disordered alloy's may be several times lower, above all where it mixes unlike masses.", "The conductivity is a mean over directions, for the perfect lattice as it is at 0 K, whether or not that survives to this temperature.", "The force constants were fitted to the forces in 296 randomly displaced supercells, with Born charges found by perturbation theory with r²SCAN.", "The strongest bonds set the cubic forces' share, which says little of a loosely held atom.", "The carriers' medians are weighted by the heat that each mode carries, and that of the free path needn't be the product of the other two. These medians follow whichever modes still carry the heat, so more scattering can raise them.", "Branches are counted from the lowest at each wavevector.", "The phonons' mesh has 2,197 wavevectors, and a listed mode's share of the heat is that of all its equivalent wavevectors together. The modes nearest Γ also stand for the longer waves that the mesh misses, so their shares, and those of the lowest frequencies, depend on the mesh. The four-phonon rates are sampled at random, so the lifetime and share of a mode that is scattered mostly that way can be far off.", "Tunnelling between branches is in the conductivity, and is left out of the shares of the heat and of the medians.", "An element's sites are numbered in the order in which the structure lists them.", "Wavevectors q are in the reciprocal axes of the conventional cell.", "The remaining notes are on the crystal's structure and ground state.", "The gap in r²SCAN+rVV10 is typically 20 to 30% too narrow, by our tests."], "values": {"conductivity_W_per_m_K": 2.1, "conductivity_by_axis_W_per_m_K": {"a": 1.9, "b": 1.9, "c": 2.2}, "principal_conductivities_W_per_m_K": [1.8, 1.9, 2.6], "isotopically_pure_conductivity_W_per_m_K": 2.2, "conductivity_in_100_nm_grains_W_per_m_K": 1.6, "conductivity_by_axis_within_one_100_nm_grain_W_per_m_K": {"a": 1.5, "b": 1.5, "c": 1.7}, "frequency_below_which_heat_is_carried_in_100_nm_grains_cm-1": {"50%": 48, "90%": 136}, "percent_of_heat_by_the_lowest_three_branches_in_100_nm_grains": 76, "lattice_thermal_diffusivity_mm2_per_s": 1.3, "isochoric_heat_capacity_MJ_per_m3_K": 1.6, "heat_carriers": {"median_free_path_nm": 20, "median_speed_km_per_s": 2.1, "median_lifetime_ps": 8.6, "percent_of_heat_capacity_that_carries_half_the_heat": 1.5}, "frequency_below_which_heat_is_carried_cm-1": {"50%": 41, "90%": 123}, "percent_of_heat_by_frequency_cm-1": {"0 to 20": 14, "20 to 40": 34, "40 to 60": 26, "60 to 80": 9, "80 to 100": 4, "100 to 120": 2, "120 to 140": 3, "140 to 160": 2, "160 to 180": 1, "over 180": 4}, "percent_of_heat_by_branch": {"1": 33, "2": 25, "3": 23, "4": 3, "5": 2, "6": 2, "7 to 18": 11}, "modes_that_carry_the_most_heat": [{"branch": 3, "at": "q = (0, 0, 1/13)", "equivalent_wavevectors": 2, "frequency_cm-1": 20, "speed_km_per_s": 3.6, "lifetime_ps": 52, "percent_of_heat": 1.4}, {"branch": 3, "at": "q = (1/13, 0, 0)", "equivalent_wavevectors": 2, "frequency_cm-1": 21, "speed_km_per_s": 4.0, "lifetime_ps": 30, "percent_of_heat": 1.1}, {"branch": 3, "at": "q = (0, 1/13, 0)", "equivalent_wavevectors": 2, "frequency_cm-1": 22, "speed_km_per_s": 4.1, "lifetime_ps": 27, "percent_of_heat": 1.0}, {"branch": 1, "at": "q = (1/13, 0, 1/13)", "equivalent_wavevectors": 2, "frequency_cm-1": 9, "speed_km_per_s": 2.1, "lifetime_ps": 95, "percent_of_heat": 1.0}, {"branch": 3, "at": "q = (0, 1/13, 1/13)", "equivalent_wavevectors": 2, "frequency_cm-1": 21, "speed_km_per_s": 4.0, "lifetime_ps": 27, "percent_of_heat": 1.0}, {"branch": 1, "at": "q = (0, 1/13, 0)", "equivalent_wavevectors": 2, "frequency_cm-1": 10, "speed_km_per_s": 2.4, "lifetime_ps": 74, "percent_of_heat": 0.9}, {"branch": 1, "at": "q = (0, 1/13, 1/13)", "equivalent_wavevectors": 2, "frequency_cm-1": 9, "speed_km_per_s": 2.1, "lifetime_ps": 82, "percent_of_heat": 0.8}, {"branch": 3, "at": "q = (1/13, 0, 1/13)", "equivalent_wavevectors": 2, "frequency_cm-1": 24, "speed_km_per_s": 4.4, "lifetime_ps": 17, "percent_of_heat": 0.8}], "heat_capacity_weighted_anharmonic_linewidth_percent_of_frequency": 2.3, "cubic_forces_at_classical_thermal_displacements_percent_of_harmonic": 23, "four_phonon_percent_of_heat_carrying_phonons_scattering": 18, "tunnelling_percent_of_conductivity": 4}, "structure": {"cell": {"a": 5.7, "b": 5.774, "c": 6.051, "alpha": 61.62, "beta": 62.75, "gamma": 89.98}, "sites": [["Al", "1a", 0, 0, 0], ["P", "1a", 0.7588, 0.2481, 0.5092], ["Se", "1a", 0.1212, 0.1493, 0.2516], ["Se", "1a", 0.4078, 0.8826, 0.7619], ["Se", "1a", 0.6384, 0.5944, 0.2527], ["S", "1a", 0.8559, 0.345, 0.7494]], "relaxed_in": "r²SCAN+rVV10", "starting_structure": "a calculated one from the Open Quantum Materials Database"}, "ground_state": {"method": "r²SCAN+rVV10", "program": "dft", "energy_above_hull_meV_per_atom": 10, "magnetic_order": "none"}, "notes_on_the_results": {"notes": ["The direction of the lowest principal value lies 17° from b.", "The conductivity would be 26% higher without four-phonon scattering, and unchanged in the relaxation-time approximation.", "Our own correction for the longest sound waves, which phono3py's mesh samples poorly, gives 8% of the conductivity.", "The grains' walls are taken to scatter every phonon. The conductivity in grains includes 0.08 W/(m K) of tunnelling, which was calculated again with the walls' scattering added to the modes' widths. The values by axis within one grain include tunnelling.", "Tunnelling isn't calculated again for the mean values without four-phonon scattering and with one isotope of each element, but is held at 0.08 W/(m K).", "By the fitted force constants, the lowest optical mode at Γ is 67 cm⁻¹, with 91% of its kinetic energy on Se (41% on Se3 and 35% on Se1); and the lowest mode of the waves that double the cell, at q = (0, 1/2, 1/2), is 39 cm⁻¹, with 71% of its kinetic energy on Se (37% on Se3 and 30% on Se2) and 11% on S. Under 40 cm⁻¹ the fit can be off by tens of cm⁻¹, and can hide a weak instability. A mode can be low because its atoms are heavy, so these shares needn't show which atom is held most loosely.", "A separate calculation of its harmonic spectrum, by frozen waves, found no imaginary mode at its own wavevectors."]}, "run_times": {"this_property": ["Drawing of randomly displaced supercells: 2 s on 4 vCPUs (Intel Xeon).", "r²SCAN+rVV10 single point, 86 runs: from 4 s to 24 s (both of those: 30 atoms, 9 k-points) on 16 vCPUs, summing to 13 min.", "r²SCAN+rVV10 single point, 214 runs: from 14 s (18 atoms, 12 k-points) to 61 s (30 atoms, 2×2×2 k-mesh) on 4 vCPUs (Intel Xeon), summing to 1.7 h.", "r²SCAN DFPT permittivity and Born charges with their ground state (6 atoms, 5×5×5 k-mesh, further k-points of its own for the field's response): 12 s on 16 vCPUs (AMD EPYC).", "phono3py and FourPhonon, phonon Boltzmann transport with three-phonon scattering and randomly sampled four-phonon processes, after a fit of force constants to given forces (6 atoms, 2,197 three-phonon q-points): 10 min on 16 vCPUs (AMD EPYC).", "Together these used 13 vCPU-hours."]}}